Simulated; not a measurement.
{"formula": "C4H12Cl2FeO4", "space_group": "P2_1/c", "property": "relaxed structure and formation energy", "method": {"name": "r²SCAN+rVV10", "program": "dft", "known_error": "On molecular and organic crystals with hydrogen in our tests, none with a Hubbard U, it put 14 formation energies 0.1 eV per atom below their measured enthalpies, and made volumes 5% too small, on average. Its competing phases and elements may have used one too. Put on one zero, their energies agreed within 0.13 meV per atom in nine of ten, but about one magnetic run in fifty ended in another state."}, "notes": ["The hull is built from a list of measured and predicted phases of these elements, in the same method. Most of those were relaxed by a learned potential and then loosely by DFT, which in a few left the potential's cell as it was.", "In our tests the cohesive energies of 22 transition metals missed by 0.4 eV per atom on average, and a compound carries its elements' errors in proportion.", "The formation energy leaves out zero-point energy, which matters with so much hydrogen.", "An organic compound can lie far above the hull and still keep, since its bonds change only over high barriers.", "The groups are judged by their atoms' distances, and leave out bonds to metals.", "A label such as H1 counts that element's sites, in the structure's order.", "Our list of phases has no other structure of this formula, so none was compared.", "Without a U, the gap in r²SCAN+rVV10 of a compound with moments on an open d shell can be several times too narrow.", "r²SCAN+rVV10 can choose the wrong magnetic order, or give one to a crystal that really has none."], "values": {"formation_energy_eV_per_atom": -0.649, "energy_above_hull_meV_per_atom": 125, "cohesive_energy_eV_per_atom": 4.03, "band_gap_eV": 1.24, "gap_is_direct": true, "least_direct_gap_eV": 1.24, "density_g_per_cm3": 1.9, "volume_Å3_per_atom": 9.51, "magnetic_order": "antiferromagnetic", "kind_of_order_is_decided_in_this_method": true, "net_moment_μB_per_formula_unit": 0.0, "covalent_groups_of_non_metals_per_formula_unit": {"H2O": 2, "C4H8O2": 1}, "dimensions_of_bonding": 1, "is_polar": false, "nearest_neighbours_Å": {"H–O": 0.98, "H–C": 1.09, "C–O": 1.44, "Fe–O": 2.07, "H–Cl": 2.13}, "neighbours": {"Fe": "4 O (2 at 2.07 and 2 at 2.18 Å) and 2 Cl at 2.45 Å [FeO₄Cl₂ octahedron, angles 87 to 93°]", "H1 and H2": "1 O at 0.98 Å, facing 1 Cl at 2.13 to 2.14 Å (O–H···Cl 168 to 173°)", "H3, H4, H5 and H6": "1 C at 1.09 to 1.10 Å", "C1 and C2": "2 H at 1.09 to 1.10 Å (110° apart), 1 O at 1.44 Å and 1 C at 1.51 Å (O–C–C 110°)", "O1": "2 H at 0.98 Å (106° apart) and 1 Fe at 2.07 Å", "O2": "2 C at 1.44 Å (110° apart) and 1 Fe at 2.18 Å", "Cl": "2 H at 2.13 and 2.14 Å (bonded to other atoms) and 1 Fe at 2.45 Å"}, "lowest_mixture_of_other_formulas": [{"formula": "FeCl2·4H2O", "space_group": "P2_1/c", "share_of_atoms": 0.652, "formation_energy_eV_per_atom": -1.102, "structure_is_from": "Alexandria"}, {"formula": "CH4", "space_group": "I-43m", "share_of_atoms": 0.217, "formation_energy_eV_per_atom": -0.258, "structure_is_from": "the Materials Project"}, {"formula": "C", "share_of_atoms": 0.13}], "energy_above_that_mixture_meV_per_atom": 125}, "measured": ["Measured at 100 K: a = 6.859 Å, b = 9.273 Å, c = 8.093 Å and β = 116.61° (Speer and Pinkerton, Acta Crystallographica C, 2002; COD 2012870). The relaxed volume is 4.9% smaller. In the measured cell, the relaxed fractional coordinates put every atom but H within 0.09 Å of its measured place, and every H within 0.25 Å. A measured place of H is often rough, above all where it was found with X-rays, which hardly see H and put it too near the atom that it is bonded to.", "Measured: volume 10.00 Å³/atom (100 K, diffraction)."], "structure": {"cell": {"a": 6.777, "b": 9.263, "c": 7.947, "beta": 118.72}, "sites": [["Fe", "2a", 0, 0, 0], ["H", "4e", 0.0634, 0.0891, 0.3435], ["H", "4e", 0.1084, 0.5774, 0.858], ["H", "4e", 0.2642, 0.2073, 0.8661], ["H", "4e", 0.3294, 0.5143, 0.223], ["H", "4e", 0.4726, 0.6218, 0.7541], ["H", "4e", 0.4485, 0.704, 0.4487], ["C", "4e", 0.4082, 0.1384, 0.9515], ["C", "4e", 0.4711, 0.0516, 0.8241], ["O", "4e", 0.1178, 0.0106, 0.2935], ["O", "4e", 0.3449, 0.0439, 0.0615], ["Cl", "4e", 0.0638, 0.7389, 0.0274]], "relaxed_in": "r²SCAN+rVV10", "before_relaxation": {"source": "a measured one from the Crystallography Open Database", "space_group": "P2_1/c", "cell": {"a": 6.859, "b": 9.273, "c": 8.093, "beta": 116.61}, "sites": [["Fe", "2a", 0, 0, 0], ["H", "4e", 0.059, 0.075, 0.327], ["H", "4e", 0.103, 0.561, 0.843], ["H", "4e", 0.266, 0.19, 0.86], ["H", "4e", 0.367, 0.518, 0.246], ["H", "4e", 0.462, 0.612, 0.737], ["H", "4e", 0.48, 0.697, 0.472], ["C", "4e", 0.4008, 0.135, 0.9417], ["C", "4e", 0.4816, 0.0468, 0.8292], ["O", "4e", 0.1088, 0.0111, 0.2862], ["O", "4e", 0.3356, 0.0415, 0.0509], ["Cl", "4e", 0.0646, 0.7384, 0.026]]}}, "notes_on_the_results": {"notes": ["DFT reaches this structure both by itself and after a learned potential has taken the relaxation's first steps. No distortion of lower symmetry was looked for, except any that an order of spins or orbitals brings, so the crystal may be unstable against one.", "The strongest bonds, judged by their lengths, form chains, and the shortest contact between those is H–Cl at 2.13 Å. Between atoms other than H it is O–Cl at 3.10 Å.", "The formation energy is relative to ferromagnetic bcc Fe, H₂ molecules, graphite, O₂ molecules and Cl₂ molecules.", "The relaxed crystal is itself among the listed phases, and the Materials Project or the COD lists a sample in its space group.", "The band gap is direct, at the zone-boundary point k = (0.5, 0.5, −0.5). The valence bands are as high at the zone-boundary point k = (0.5, 0, −0.5), to within 0.01 eV. The conduction bands are as low at the zone-boundary point k = (0, 0.5, 0.5), to within 0.01 eV. Here k is in the reciprocal axes of the conventional cell."]}, "run_times": {"relaxation_and_ground_state": ["The learned potential PET-OMat, first guess at the structure, which DFT may not use (46 atoms): 18 s on 4 vCPUs (AMD EPYC).", "r²SCAN+rVV10 single point, 11 runs: from 9 s (46 atoms, 24 k-points, light settings) to 25 s (92 atoms, 12 k-points, spin-polarised, light settings) on 16 vCPUs, summing to 3.1 min.", "r²SCAN+rVV10 relaxation, 5 runs (46 atoms, spin-polarised): from 20 s (24 k-points, 2 steps) to 68 s (90 k-points, 2 steps) on 16 vCPUs (AMD EPYC), summing to 3.6 min.", "r²SCAN+rVV10 single point with band energies, 2 runs (46 atoms, 90 k-points, spin-polarised): 82 s (bands at 43 k-points) and 98 s (bands at 106 k-points) on 16 vCPUs (AMD EPYC).", "Together these used 2.6 vCPU-hours."]}}